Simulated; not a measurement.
{"formula": "RbSbP2S6", "space_group": "P2_1", "property": "relaxed structure and formation energy", "method": {"name": "r²SCAN+rVV10", "program": "dft"}, "notes": ["A learned potential took the relaxation's first steps, and DFT finished it. No distortion of lower symmetry was looked for, except any that an order of spins or orbitals brings, so the crystal may be unstable against one.", "The values with spin–orbit coupling rest on a further run, with no atom moved. All the others leave it out.", "The hull is built from a list of measured and predicted phases of these elements, in the same method. Most of those were relaxed by a learned potential and then loosely by DFT, which in a few left the potential's cell as it was.", "A label such as P1 counts that element's sites, in the structure's order.", "The formation energy is relative to bcc Rb, rhombohedral Sb, black P (measured enthalpies usually start from red P or else from white P, which lies higher) and orthorhombic S₈.", "Our list of phases has no other structure of this formula, so none was compared.", "The gap in r²SCAN+rVV10 is typically 20 to 30% too narrow, by our tests."], "structure": {"cell": {"a": 6.716, "b": 7.662, "c": 9.858, "beta": 92.02}, "sites": [["Rb", "2a", 0.205, 0, 0.004], ["Sb", "2a", 0.3102, 0.2796, 0.485], ["P", "2a", 0.1946, 0.7012, 0.3305], ["P", "2a", 0.288, 0.4775, 0.201], ["S", "2a", 0.0666, 0.2886, 0.7445], ["S", "2a", 0.0811, 0.2947, 0.2421], ["S", "2a", 0.1746, 0.587, 0.5207], ["S", "2a", 0.3094, 0.5536, 0.0118], ["S", "2a", 0.4127, 0.8881, 0.3274], ["S", "2a", 0.4545, 0.9001, 0.6947]], "relaxed_in": "r²SCAN+rVV10", "before_relaxation": {"source": "a guess, made by putting other elements into another crystal's structure, and relaxing or resizing it with learned potentials", "space_group": "P2_1", "cell": {"a": 6.806, "b": 7.897, "c": 9.984, "beta": 92.56}, "sites": [["Rb", "2a", 0.1984, 0, 0.0089], ["Sb", "2a", 0.3196, 0.289, 0.4826], ["P", "2a", 0.1966, 0.6987, 0.3325], ["P", "2a", 0.2922, 0.484, 0.2024], ["S", "2a", 0.0629, 0.2818, 0.7396], ["S", "2a", 0.0884, 0.3049, 0.2377], ["S", "2a", 0.1848, 0.5851, 0.5203], ["S", "2a", 0.316, 0.5625, 0.0172], ["S", "2a", 0.4074, 0.8846, 0.3317], ["S", "2a", 0.4526, 0.9074, 0.6941]]}}, "values": {"formation_energy_eV_per_atom": -0.591, "energy_above_hull_meV_per_atom": 0, "cohesive_energy_eV_per_atom": 3.51, "band_gap_eV": 2.51, "gap_is_direct": true, "least_direct_gap_eV": 2.51, "density_g_per_cm3": 3.02, "volume_Å3_per_atom": 25.35, "magnetic_order": "none", "formation_energy_with_spin_orbit_eV_per_atom": -0.588, "band_gap_with_spin_orbit_eV": 2.47, "least_direct_gap_with_spin_orbit_eV": 2.47, "dimensions_of_bonding": 3, "is_polar": true, "nearest_neighbours_Å": {"P–S": 1.96, "Sb–S": 2.55, "Rb–S": 3.3}, "neighbours": {"Rb": "9 S at 3.30 to 3.61 Å [1 more S at 4.30 Å]", "Sb": "5 S at 2.55 to 3.09 Å [1 more S at 3.46 Å]", "P1 and P2": "3 S at 1.96 to 2.08 Å and 1 P at 2.24 Å", "S1 and S2": "1 P at 2.00 to 2.02 Å, 1 Sb at 2.80 to 3.09 Å (P–S–Sb 81 to 100°) and 2 Rb at 3.38 to 3.52 Å", "S3": "1 P at 2.08 Å and 1 Sb at 2.55 Å (P–S–Sb 103°)", "S4": "1 P at 1.96 Å and 3 Rb (1 at 3.30, 1 at 3.48 and 1 at 3.49 Å)", "S5 and S6": "1 P at 2.05 to 2.07 Å, 1 Sb at 2.58 to 2.71 Å (P–S–Sb 86 to 104°) and 1 Rb at 3.54 to 3.61 Å"}, "shortest_distances_of_other_pairs_Å": {"Sb–P": 3.18, "Rb–P": 3.82}, "lowest_mixture_of_other_formulas": [{"formula": "Rb2P2S6", "space_group": "Immm", "share_of_atoms": 0.5, "formation_energy_eV_per_atom": -0.821, "structure_is_from": "the Materials Project"}, {"formula": "SbPS4", "space_group": "P-1", "share_of_atoms": 0.36, "formation_energy_eV_per_atom": -0.318, "structure_is_from": "the Materials Project"}, {"formula": "Sb2S3", "space_group": "Pnma", "share_of_atoms": 0.1, "formation_energy_eV_per_atom": -0.319, "structure_is_from": "the Materials Project"}, {"formula": "P", "share_of_atoms": 0.04}], "energy_above_that_mixture_meV_per_atom": -34}, "notes_on_the_results": {"notes": ["Through its 5 S, Sb shares an edge with 1 P, and corners with 3 P. Through its 3 S, P1 shares corners with 3 Sb. Through its 3 S, P2 shares an edge with 1 Sb. That count leaves out Rb.", "The relaxed crystal is itself among the listed phases, one built by analogy with a form of KSbP₂S₆.", "No moments survive from a start with parallel spins.", "The band gap is direct, at the zone-boundary point k = (0.5, 0, 0). Here k is in the reciprocal axes of the conventional cell."], "on_the_method": {"known_error": "On compounds with a large volume per atom in our tests, it missed measured formation enthalpies by 0.06 eV per atom and volumes by 1.7% on average. Its competing phases and elements may have used any of our builds. Put on one zero, their energies agreed within 0.13 meV per atom in nine of ten, but about one magnetic run in fifty ended in another state."}}, "run_times": {"relaxation_and_ground_state": ["The learned potential PET-MAD, first guess at the structure, which DFT may not use (20 atoms): 9 s on 4 vCPUs (AMD EPYC).", "r²SCAN+rVV10 single point, 2 runs (20 atoms): 14 s (80 k-points) and 15 s (24 k-points, spin-polarised) on 16 vCPUs (Intel Xeon).", "r²SCAN+rVV10 single point (20 atoms, 12 k-points): 9 s on 4 vCPUs (AMD EPYC).", "r²SCAN+rVV10 relaxation (20 atoms, 24 k-points, 9 steps): 30 s on 16 vCPUs (Intel Xeon).", "r²SCAN+rVV10 single point with band energies, 3 runs (20 atoms, 24 k-points): from 14 s (bands at 17 k-points) to 32 s (bands at 70 k-points) on 16 vCPUs (Intel Xeon), summing to 63 s.", "r²SCAN+rVV10+SOC single point with band energies (20 atoms, 12 k-points, bands at 12 k-points): 18 s on 16 vCPUs (Intel Xeon).", "Together these used 39 vCPU-minutes."]}}